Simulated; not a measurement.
{"material": "amorphous Zr₀.₆Y₀.₄O₁.₈ on GaN", "family": "amorphous insulators on GaN and silicon carbide", "design": {"channel": "GaN", "host": "Zr", "guest": "Y", "share": 0.4, "nitrogen": 0}, "what": "one periodic stack of amorphous Zr₀.₆Y₀.₄O₁.₈ and GaN(0001), with two interfaces", "formula": "Ga120Y14Zr21H18N120O72", "method": "Quenched from the melt with the learned potential PET-MAD, and partly relaxed in r²SCAN with the channel's inner planes held. The barriers use this stack's line-up, HSE06 edges for the channel, and dielectric-dependent PBE0 edges for the vibrating glass. The channel is two mirrored halves, whose backs are capped with hydrogen and face each other across a gap.", "check_against_measurements": {"summary": "Barriers for holes were compared with 18 photoemission values from three groups, mostly of simple oxides on GaN. A change of insulator within one group's values was 0.63 eV off, against 1.03 eV for predicting no change, but among the metal oxides alone it was hardly better than predicting no change. Barriers for electrons failed the same check (1.6 eV off, no better than no change), and oxynitrides, the interface's own dipole and the other properties are unchecked.", "properties": {"barrier for holes": {"bar": "missed, with an error in a change of 0.63 eV, where 0.5 was allowed and predicting no change gives 1.03", "least_change_taken_as_resolved": "0.65 eV"}}, "failed": {"barrier for electrons": "an error in a change of 1.63 eV, against a bar of 0.50 and 1.60 for predicting no change"}}, "caveats": ["The hybrid's gaps of these glasses can miss those of real films by about 2 eV either way. Silica's is 9.9 eV against a measured 8.9 (Afanas'ev and Stesmans, 2000), and MgO's barriers on GaN are 2.3 eV for holes and 0.1 for electrons, against a measured 1.2 and 2.8 (Supardan and colleagues, 2019)."], "caution": "Some of these results are doubtful; see the notes after them.", "against_photoemission": "This very pair wasn't compared. In the check's ZrO₂ on GaN, the insulator's conduction edge over the channel's valence edge is 0.32 eV below one group's measured value, and the barrier for holes is 0.75 eV above one group's measured value. This design may miss by another amount.", "quench_ps": 13.8, "barriers_ev": {"electrons": 1.159, "holes": 1.374}, "r2scan_gap_at_one_k_point_ev": 2.419, "largest_force_left_ev_angstrom": 0.096, "structure_from_learned_potential": {"lattice_angstrom": [[9.567, 5.524, 0.0], [-9.567, 5.524, 0.0], [0.0, 0.0, 44.8]], "sites_fractional": [["Ga", 0.0062, 0.5001, 0.6274], ["Ga", 0.17, 0.8286, 0.6266], ["Ga", 0.0038, 0.0018, 0.6256], ["Ga", 0.1735, 0.3306, 0.627], ["Ga", 0.3359, 0.6644, 0.626], ["Ga", 0.3328, 0.1611, 0.6257], ["Ga", 0.5025, 0.4973, 0.6263], ["Ga", 0.6733, 0.8356, 0.6256], ["Ga", 0.5005, 0.9962, 0.626], ["Ga", 0.6702, 0.3336, 0.6239], ["Ga", 0.8386, 0.672, 0.6267], ["Ga", 0.8346, 0.1633, 0.6283], ["N", 0.1701, 0.6642, 0.6118], ["N", 0.3344, 0.9957, 0.6118], ["N", 0.1693, 0.1655, 0.611], ["N", 0.3366, 0.499, 0.6119], ["N", 0.5032, 0.8311, 0.6121], ["N", 0.5006, 0.3303, 0.6118], ["N", 0.6684, 0.6654, 0.6122], ["N", 0.8372, 0.0018, 0.6116], ["N", 0.6699, 0.1643, 0.612], ["N", 0.8396, 0.5025, 0.6122], ["N", 0.0068, 0.8358, 0.612], ["N", 0.0028, 0.3304, 0.6138], ["Ga", 0.1669, 0.6663, 0.5684], ["Ga", 0.3332, 0.9993, 0.5684], ["Ga", 0.1668, 0.1666, 0.5681], ["Ga", 0.3335, 0.4998, 0.5685], ["Ga", 0.5003, 0.833, 0.5685], ["Ga", 0.4996, 0.3329, 0.5682], ["Ga", 0.6669, 0.6663, 0.5686], ["Ga", 0.8339, 0.0008, 0.5683], ["Ga", 0.6675, 0.166, 0.5685], ["Ga", 0.835, 0.5011, 0.5686], ["Ga", 0.0011, 0.8338, 0.5685], ["Ga", 0.0002, 0.3326, 0.5694], ["N", 0.0, 0.5, 0.554], ["N", 0.1667, 0.8333, 0.554], ["N", 0.0, 0.0, 0.554], ["N", 0.1667, 0.3333, 0.554], ["N", 0.3333, 0.6667, 0.554], ["N", 0.3333, 0.1667, 0.554], ["N", 0.5, 0.5, 0.554], ["N", 0.6667, 0.8333, 0.554], ["N", 0.5, 0.0, 0.554], ["N", 0.6667, 0.3333, 0.554], ["N", 0.8333, 0.6667, 0.554], ["N", 0.8333, 0.1667, 0.554], ["Ga", 0.0, 0.5, 0.5103], ["Ga", 0.1667, 0.8333, 0.5103], ["Ga", 0.0, 0.0, 0.5103], ["Ga", 0.1667, 0.3333, 0.5103], ["Ga", 0.3333, 0.6667, 0.5103], ["Ga", 0.3333, 0.1667, 0.5103], ["Ga", 0.5, 0.5, 0.5103], ["Ga", 0.6667, 0.8333, 0.5103], ["Ga", 0.5, 0.0, 0.5103], ["Ga", 0.6667, 0.3333, 0.5103], ["Ga", 0.8333, 0.6667, 0.5103], ["Ga", 0.8333, 0.1667, 0.5103], ["N", 0.1667, 0.6667, 0.4961], ["N", 0.3333, 1.0, 0.4961], ["N", 0.1667, 0.1667, 0.4961], ["N", 0.3333, 0.5, 0.4961], ["N", 0.5, 0.8333, 0.4961], ["N", 0.5, 0.3333, 0.4961], ["N", 0.6667, 0.6667, 0.4961], ["N", 0.8333, 1.0, 0.4961], ["N", 0.6667, 0.1667, 0.4961], ["N", 0.8333, 0.5, 0.4961], ["N", 0.0, 0.8333, 0.4961], ["N", 1.0, 0.3333, 0.4961], ["Ga", 0.1667, 0.6667, 0.4524], ["Ga", 0.3333, 1.0, 0.4524], ["Ga", 0.1667, 0.1667, 0.4524], ["Ga", 0.3333, 0.5, 0.4524], ["Ga", 0.5, 0.8333, 0.4524], ["Ga", 0.5, 0.3333, 0.4524], ["Ga", 0.6667, 0.6667, 0.4524], ["Ga", 0.8333, 1.0, 0.4524], ["Ga", 0.6667, 0.1667, 0.4524], ["Ga", 0.8333, 0.5, 0.4524], ["Ga", 0.0, 0.8333, 0.4524], ["Ga", 1.0, 0.3333, 0.4524], ["N", 0.0, 0.5, 0.4381], ["N", 0.1667, 0.8333, 0.4381], ["N", 0.0, 0.0, 0.4381], ["N", 0.1667, 0.3333, 0.4381], ["N", 0.3333, 0.6667, 0.4381], ["N", 0.3333, 0.1667, 0.4381], ["N", 0.5, 0.5, 0.4381], ["N", 0.6667, 0.8333, 0.4381], ["N", 0.5, 0.0, 0.4381], ["N", 0.6667, 0.3333, 0.4381], ["N", 0.8333, 0.6667, 0.4381], ["N", 0.8333, 0.1667, 0.4381], ["Ga", 0.0, 0.5, 0.3944], ["Ga", 0.1667, 0.8333, 0.3944], ["Ga", 0.0, 0.0, 0.3944], ["Ga", 0.1667, 0.3333, 0.3944], ["Ga", 0.3333, 0.6667, 0.3944], ["Ga", 0.3333, 0.1667, 0.3944], ["Ga", 0.5, 0.5, 0.3944], ["Ga", 0.6667, 0.8333, 0.3944], ["Ga", 0.5, 0.0, 0.3944], ["Ga", 0.6667, 0.3333, 0.3944], ["Ga", 0.8333, 0.6667, 0.3944], ["Ga", 0.8333, 0.1667, 0.3944], ["N", 0.1667, 0.6667, 0.3801], ["N", 0.3333, 1.0, 0.3801], ["N", 0.1667, 0.1667, 0.3801], ["N", 0.3333, 0.5, 0.3801], ["N", 0.5, 0.8333, 0.3801], ["N", 0.5, 0.3333, 0.3801], ["N", 0.6667, 0.6667, 0.3801], ["N", 0.8333, 1.0, 0.3801], ["N", 0.6667, 0.1667, 0.3801], ["N", 0.8333, 0.5, 0.3801], ["N", 0.0, 0.8333, 0.3801], ["N", 1.0, 0.3333, 0.3801], ["H", 0.3333, 1.0, 0.3573], ["H", 0.1667, 0.1667, 0.3573], ["H", 0.3333, 0.5, 0.3573], ["H", 0.5, 0.8333, 0.3573], ["H", 0.6667, 0.6667, 0.3573], ["H", 0.6667, 0.1667, 0.3573], ["H", 0.8333, 0.5, 0.3573], ["H", 0.0, 0.8333, 0.3573], ["H", 1.0, 0.3333, 0.3573], ["Ga", 0.9991, 0.5042, 0.999], ["Ga", 0.1734, 0.8345, 0.9985], ["Ga", 0.9993, 0.0019, 0.0016], ["Ga", 0.1669, 0.3326, 0.0003], ["Ga", 0.3339, 0.6669, 0.001], ["Ga", 0.3307, 0.1633, 0.0005], ["Ga", 0.5012, 0.5069, 0.0002], ["Ga", 0.6712, 0.8449, 0.0011], ["Ga", 0.5031, 0.006, 0.9991], ["Ga", 0.6677, 0.3391, 0.9991], ["Ga", 0.8304, 0.6725, 0.0008], ["Ga", 0.8314, 0.1756, 0.9997], ["N", 0.1668, 0.6684, 0.0141], ["N", 0.335, 0.0001, 0.0143], ["N", 0.1668, 0.1671, 0.015], ["N", 0.333, 0.5006, 0.0147], ["N", 0.5001, 0.8378, 0.0139], ["N", 0.498, 0.336, 0.0129], ["N", 0.6652, 0.6732, 0.0152], ["N", 0.8371, 0.01, 0.0149], ["N", 0.6644, 0.1718, 0.0146], ["N", 0.833, 0.505, 0.0139], ["N", 0.0048, 0.8353, 0.0133], ["N", 0.0019, 0.339, 0.0138], ["Ga", 0.1663, 0.6668, 0.0577], ["Ga", 0.3337, 0.9996, 0.0578], ["Ga", 0.1669, 0.167, 0.0583], ["Ga", 0.3334, 0.4999, 0.058], ["Ga", 0.5001, 0.8342, 0.0577], ["Ga", 0.4999, 0.3337, 0.0573], ["Ga", 0.6664, 0.6674, 0.0583], ["Ga", 0.8339, 0.0017, 0.0582], ["Ga", 0.6662, 0.1672, 0.0578], ["Ga", 0.8334, 0.5003, 0.0576], ["Ga", 0.0014, 0.8335, 0.0576], ["Ga", 0.0002, 0.3341, 0.0575], ["N", 0.0, 0.5, 0.0723], ["N", 0.1667, 0.8333, 0.0723], ["N", 0.0, 0.0, 0.0723], ["N", 0.1667, 0.3333, 0.0723], ["N", 0.3333, 0.6667, 0.0723], ["N", 0.3333, 0.1667, 0.0723], ["N", 0.5, 0.5, 0.0723], ["N", 0.6667, 0.8333, 0.0723], ["N", 0.5, 0.0, 0.0723], ["N", 0.6667, 0.3333, 0.0723], ["N", 0.8333, 0.6667, 0.0723], ["N", 0.8333, 0.1667, 0.0723], ["Ga", 0.0, 0.5, 0.1159], ["Ga", 0.1667, 0.8333, 0.1159], ["Ga", 0.0, 0.0, 0.1159], ["Ga", 0.1667, 0.3333, 0.1159], ["Ga", 0.3333, 0.6667, 0.1159], ["Ga", 0.3333, 0.1667, 0.1159], ["Ga", 0.5, 0.5, 0.1159], ["Ga", 0.6667, 0.8333, 0.1159], ["Ga", 0.5, 0.0, 0.1159], ["Ga", 0.6667, 0.3333, 0.1159], ["Ga", 0.8333, 0.6667, 0.1159], ["Ga", 0.8333, 0.1667, 0.1159], ["N", 0.1667, 0.6667, 0.1302], ["N", 0.3333, 1.0, 0.1302], ["N", 0.1667, 0.1667, 0.1302], ["N", 0.3333, 0.5, 0.1302], ["N", 0.5, 0.8333, 0.1302], ["N", 0.5, 0.3333, 0.1302], ["N", 0.6667, 0.6667, 0.1302], ["N", 0.8333, 1.0, 0.1302], ["N", 0.6667, 0.1667, 0.1302], ["N", 0.8333, 0.5, 0.1302], ["N", 0.0, 0.8333, 0.1302], ["N", 1.0, 0.3333, 0.1302], ["Ga", 0.1667, 0.6667, 0.1739], ["Ga", 0.3333, 1.0, 0.1739], ["Ga", 0.1667, 0.1667, 0.1739], ["Ga", 0.3333, 0.5, 0.1739], ["Ga", 0.5, 0.8333, 0.1739], ["Ga", 0.5, 0.3333, 0.1739], ["Ga", 0.6667, 0.6667, 0.1739], ["Ga", 0.8333, 1.0, 0.1739], ["Ga", 0.6667, 0.1667, 0.1739], ["Ga", 0.8333, 0.5, 0.1739], ["Ga", 0.0, 0.8333, 0.1739], ["Ga", 1.0, 0.3333, 0.1739], ["N", 0.0, 0.5, 0.1882], ["N", 0.1667, 0.8333, 0.1882], ["N", 0.0, 0.0, 0.1882], ["N", 0.1667, 0.3333, 0.1882], ["N", 0.3333, 0.6667, 0.1882], ["N", 0.3333, 0.1667, 0.1882], ["N", 0.5, 0.5, 0.1882], ["N", 0.6667, 0.8333, 0.1882], ["N", 0.5, 0.0, 0.1882], ["N", 0.6667, 0.3333, 0.1882], ["N", 0.8333, 0.6667, 0.1882], ["N", 0.8333, 0.1667, 0.1882], ["Ga", 0.0, 0.5, 0.2319], ["Ga", 0.1667, 0.8333, 0.2319], ["Ga", 0.0, 0.0, 0.2319], ["Ga", 0.1667, 0.3333, 0.2319], ["Ga", 0.3333, 0.6667, 0.2319], ["Ga", 0.3333, 0.1667, 0.2319], ["Ga", 0.5, 0.5, 0.2319], ["Ga", 0.6667, 0.8333, 0.2319], ["Ga", 0.5, 0.0, 0.2319], ["Ga", 0.6667, 0.3333, 0.2319], ["Ga", 0.8333, 0.6667, 0.2319], ["Ga", 0.8333, 0.1667, 0.2319], ["N", 0.1667, 0.6667, 0.2462], ["N", 0.3333, 1.0, 0.2462], ["N", 0.1667, 0.1667, 0.2462], ["N", 0.3333, 0.5, 0.2462], ["N", 0.5, 0.8333, 0.2462], ["N", 0.5, 0.3333, 0.2462], ["N", 0.6667, 0.6667, 0.2462], ["N", 0.8333, 1.0, 0.2462], ["N", 0.6667, 0.1667, 0.2462], ["N", 0.8333, 0.5, 0.2462], ["N", 0.0, 0.8333, 0.2462], ["N", 1.0, 0.3333, 0.2462], ["H", 0.3333, 1.0, 0.2689], ["H", 0.1667, 0.1667, 0.2689], ["H", 0.3333, 0.5, 0.2689], ["H", 0.5, 0.8333, 0.2689], ["H", 0.6667, 0.6667, 0.2689], ["H", 0.6667, 0.1667, 0.2689], ["H", 0.8333, 0.5, 0.2689], ["H", 0.0, 0.8333, 0.2689], ["H", 1.0, 0.3333, 0.2689], ["O", 0.6715, 0.3473, 0.9578], ["O", 0.7059, 0.0928, 0.8481], ["Zr", 0.8484, 0.9715, 0.6979], ["O", 0.7807, 0.5339, 0.7364], ["Zr", 0.728, 0.3456, 0.7509], ["O", 0.5397, 0.7226, 0.7818], ["O", 0.1761, 0.3259, 0.9592], ["O", 0.2411, 0.1237, 0.7223], ["O", 0.575, 0.0659, 0.7306], ["O", 0.9465, 0.4676, 0.8443], ["O", 0.8175, 0.1938, 0.9594], ["Zr", 0.3983, 0.1009, 0.746], ["O", 0.2385, 0.642, 0.7874], ["O", 0.0046, 0.2945, 0.8986], ["Zr", 0.3591, 0.8199, 0.9323], ["Zr", 0.853, 0.2901, 0.8697], ["O", 0.9964, 0.6727, 0.7935], ["Zr", 0.1517, 0.2582, 0.8682], ["O", 0.3092, 0.1472, 0.6665], ["Zr", 0.5947, 0.6727, 0.8223], ["O", 0.6944, 0.0425, 0.7875], ["O", 0.2269, 0.4668, 0.8466], ["Y", 0.7229, 0.6904, 0.7503], ["O", 0.2186, 0.915, 0.8175], ["O", 0.2858, 0.2336, 0.8429], ["O", 0.3407, 0.6678, 0.6679], ["Y", 0.8422, 0.5181, 0.6891], ["O", 0.9185, 0.8598, 0.7204], ["O", 0.9974, 0.997, 0.9597], ["Y", 0.361, 0.3222, 0.9336], ["O", 0.6831, 0.8633, 0.7282], ["Y", 0.8577, 0.0483, 0.8177], ["Zr", 0.6168, 0.9283, 0.8814], ["Y", 0.0403, 0.3418, 0.6977], ["O", 0.9866, 0.2465, 0.8401], ["O", 0.2061, 0.8488, 0.9554], ["Zr", 0.175, 0.0663, 0.8174], ["O", 0.5085, 0.2783, 0.9054], ["Zr", 0.621, 0.191, 0.9293], ["Zr", 0.3612, 0.6033, 0.8755], ["O", 0.5024, 0.5253, 0.9581], ["Zr", 0.6232, 0.4348, 0.8743], ["O", 0.8225, 0.3198, 0.7157], ["O", 0.2392, 0.6562, 0.902], ["Y", 0.8932, 0.0941, 0.9315], ["O", 0.5049, 0.0132, 0.957], ["O", 0.0151, 0.0493, 0.7883], ["Zr", 0.6425, 0.1626, 0.6894], ["Y", 0.1166, 0.9391, 0.6944], ["Y", 0.8884, 0.8213, 0.8735], ["O", 0.8045, 0.6806, 0.9604], ["O", 0.5208, 0.5624, 0.7301], ["Y", 0.5748, 0.123, 0.8126], ["O", 0.7034, 0.6032, 0.9055], ["O", 0.9973, 0.0065, 0.6669], ["O", 0.4911, 0.4872, 0.668], ["Zr", 0.133, 0.9781, 0.9349], ["O", 0.0243, 0.0295, 0.8506], ["O", 0.0039, 0.5218, 0.9577], ["Zr", 0.8324, 0.5284, 0.8164], ["O", 0.8418, 0.3758, 0.7877], ["O", 0.4915, 0.772, 0.8495], ["O", 0.6963, 0.873, 0.9604], ["O", 0.325, 0.6623, 0.9598], ["Zr", 0.2388, 0.7136, 0.6999], ["O", 0.657, 0.3307, 0.8403], ["Zr", 0.6464, 0.7033, 0.9364], ["O", 0.6919, 0.8485, 0.6668], ["O", 0.22, 0.8602, 0.7338], ["O", 0.0206, 0.5073, 0.6691], ["O", 0.5203, 0.2571, 0.716], ["Y", 0.1419, 0.4689, 0.9329], ["O", 0.2783, 0.1395, 0.777], ["O", 0.9702, 0.1435, 0.7249], ["O", 0.7342, 0.126, 0.9041], ["Y", 0.3249, 0.5454, 0.7533], ["O", 0.3064, 0.1356, 0.9592], ["Y", 0.0822, 0.4447, 0.8105], ["O", 0.8535, 0.687, 0.6668], ["O", 0.5046, 0.003, 0.6669], ["O", 0.2454, 0.3579, 0.7235], ["O", 0.4168, 0.9527, 0.7782], ["O", 0.1769, 0.8125, 0.6685], ["Zr", 0.3572, 0.3128, 0.6926], ["O", 0.7796, 0.9045, 0.901], ["O", 0.5525, 0.2353, 0.7756], ["O", 0.5139, 0.534, 0.8569], ["Zr", 0.5629, 0.9046, 0.7571], ["O", 0.681, 0.335, 0.6652], ["O", 0.4688, 0.9637, 0.8992], ["Zr", 0.1967, 0.7918, 0.781], ["O", 0.7811, 0.3895, 0.8986], ["O", 0.1656, 0.3507, 0.7787], ["Y", 0.5243, 0.6856, 0.6919], ["O", 0.5084, 0.744, 0.91], ["O", 0.2933, 0.422, 0.9005], ["Y", 0.8731, 0.5771, 0.9301], ["O", 0.1415, 0.5429, 0.7239], ["O", 0.7534, 0.8421, 0.8374], ["O", 0.1543, 0.1332, 0.9072], ["O", 0.1921, 0.3256, 0.6677], ["O", 0.6964, 0.5961, 0.7967], ["O", 0.801, 0.6124, 0.8533], ["Zr", 0.1327, 0.1844, 0.7537], ["O", 0.0121, 0.8045, 0.91], ["O", 0.8231, 0.1535, 0.6713], ["O", 0.4064, 0.7507, 0.7263]]}, "structure_after_r2scan": {"lattice_angstrom": [[9.567, 5.524, 0.0], [-9.567, 5.524, 0.0], [0.0, 0.0, 44.8]], "sites_fractional": [["Ga", 0.0039, 0.5005, 0.6277], ["Ga", 0.1683, 0.8293, 0.6266], ["Ga", 0.001, 0.0022, 0.6258], ["Ga", 0.1705, 0.3308, 0.6271], ["Ga", 0.3329, 0.6641, 0.6257], ["Ga", 0.3308, 0.1615, 0.6256], ["Ga", 0.4999, 0.4964, 0.6262], ["Ga", 0.6702, 0.8344, 0.6254], ["Ga", 0.4983, 0.9958, 0.6255], ["Ga", 0.6673, 0.3324, 0.6238], ["Ga", 0.8378, 0.6726, 0.6268], ["Ga", 0.831, 0.1624, 0.6284], ["N", 0.1674, 0.6642, 0.6118], ["N", 0.3325, 0.9961, 0.6117], ["N", 0.1668, 0.1657, 0.6111], ["N", 0.3343, 0.4988, 0.6119], ["N", 0.5006, 0.8303, 0.6119], ["N", 0.4987, 0.3302, 0.6117], ["N", 0.667, 0.6648, 0.6123], ["N", 0.8344, 0.0013, 0.6117], ["N", 0.6677, 0.1639, 0.6118], ["N", 0.8373, 0.5021, 0.6125], ["N", 0.0054, 0.8369, 0.612], ["N", 0.9999, 0.3304, 0.6141], ["Ga", 0.1665, 0.6663, 0.5684], ["Ga", 0.3329, 0.9994, 0.5684], ["Ga", 0.1665, 0.1667, 0.5682], ["Ga", 0.3332, 0.4997, 0.5685], ["Ga", 0.5, 0.8328, 0.5684], ["Ga", 0.4994, 0.333, 0.5682], ["Ga", 0.6667, 0.6662, 0.5686], ["Ga", 0.8337, 0.0008, 0.5684], ["Ga", 0.6673, 0.1659, 0.5684], ["Ga", 0.8348, 0.5011, 0.5687], ["Ga", 0.0011, 0.8342, 0.5686], ["Ga", 0.9998, 0.3327, 0.5695], ["N", 0.0, 0.5, 0.554], ["N", 0.1667, 0.8333, 0.554], ["N", 0.0, 0.0, 0.554], ["N", 0.1667, 0.3333, 0.554], ["N", 0.3333, 0.6667, 0.554], ["N", 0.3333, 0.1667, 0.554], ["N", 0.5, 0.5, 0.554], ["N", 0.6667, 0.8333, 0.554], ["N", 0.5, 0.0, 0.554], ["N", 0.6667, 0.3333, 0.554], ["N", 0.8333, 0.6667, 0.554], ["N", 0.8333, 0.1667, 0.554], ["Ga", 0.0, 0.5, 0.5103], ["Ga", 0.1667, 0.8333, 0.5103], ["Ga", 0.0, 0.0, 0.5103], ["Ga", 0.1667, 0.3333, 0.5103], ["Ga", 0.3333, 0.6667, 0.5103], ["Ga", 0.3333, 0.1667, 0.5103], ["Ga", 0.5, 0.5, 0.5103], ["Ga", 0.6667, 0.8333, 0.5103], ["Ga", 0.5, 0.0, 0.5103], ["Ga", 0.6667, 0.3333, 0.5103], ["Ga", 0.8333, 0.6667, 0.5103], ["Ga", 0.8333, 0.1667, 0.5103], ["N", 0.1667, 0.6667, 0.4961], ["N", 0.3333, 1.0, 0.4961], ["N", 0.1667, 0.1667, 0.4961], ["N", 0.3333, 0.5, 0.4961], ["N", 0.5, 0.8333, 0.4961], ["N", 0.5, 0.3333, 0.4961], ["N", 0.6667, 0.6667, 0.4961], ["N", 0.8333, 1.0, 0.4961], ["N", 0.6667, 0.1667, 0.4961], ["N", 0.8333, 0.5, 0.4961], ["N", 0.0, 0.8333, 0.4961], ["N", 1.0, 0.3333, 0.4961], ["Ga", 0.1667, 0.6667, 0.4524], ["Ga", 0.3333, 1.0, 0.4524], ["Ga", 0.1667, 0.1667, 0.4524], ["Ga", 0.3333, 0.5, 0.4524], ["Ga", 0.5, 0.8333, 0.4524], ["Ga", 0.5, 0.3333, 0.4524], ["Ga", 0.6667, 0.6667, 0.4524], ["Ga", 0.8333, 1.0, 0.4524], ["Ga", 0.6667, 0.1667, 0.4524], ["Ga", 0.8333, 0.5, 0.4524], ["Ga", 0.0, 0.8333, 0.4524], ["Ga", 1.0, 0.3333, 0.4524], ["N", 0.0, 0.5, 0.4381], ["N", 0.1667, 0.8333, 0.4381], ["N", 0.0, 0.0, 0.4381], ["N", 0.1667, 0.3333, 0.4381], ["N", 0.3333, 0.6667, 0.4381], ["N", 0.3333, 0.1667, 0.4381], ["N", 0.5, 0.5, 0.4381], ["N", 0.6667, 0.8333, 0.4381], ["N", 0.5, 0.0, 0.4381], ["N", 0.6667, 0.3333, 0.4381], ["N", 0.8333, 0.6667, 0.4381], ["N", 0.8333, 0.1667, 0.4381], ["Ga", 0.0, 0.5, 0.3944], ["Ga", 0.1667, 0.8333, 0.3944], ["Ga", 0.0, 0.0, 0.3944], ["Ga", 0.1667, 0.3333, 0.3944], ["Ga", 0.3333, 0.6667, 0.3944], ["Ga", 0.3333, 0.1667, 0.3944], ["Ga", 0.5, 0.5, 0.3944], ["Ga", 0.6667, 0.8333, 0.3944], ["Ga", 0.5, 0.0, 0.3944], ["Ga", 0.6667, 0.3333, 0.3944], ["Ga", 0.8333, 0.6667, 0.3944], ["Ga", 0.8333, 0.1667, 0.3944], ["N", 0.1667, 0.6667, 0.3801], ["N", 0.3333, 1.0, 0.3801], ["N", 0.1667, 0.1667, 0.3801], ["N", 0.3333, 0.5, 0.3801], ["N", 0.5, 0.8333, 0.3801], ["N", 0.5, 0.3333, 0.3801], ["N", 0.6667, 0.6667, 0.3801], ["N", 0.8333, 1.0, 0.3801], ["N", 0.6667, 0.1667, 0.3801], ["N", 0.8333, 0.5, 0.3801], ["N", 0.0, 0.8333, 0.3801], ["N", 1.0, 0.3333, 0.3801], ["H", 0.3333, 1.0, 0.3573], ["H", 0.1667, 0.1667, 0.3573], ["H", 0.3333, 0.5, 0.3573], ["H", 0.5, 0.8333, 0.3573], ["H", 0.6667, 0.6667, 0.3573], ["H", 0.6667, 0.1667, 0.3573], ["H", 0.8333, 0.5, 0.3573], ["H", 0.0, 0.8333, 0.3573], ["H", 1.0, 0.3333, 0.3573], ["Ga", 0.9978, 0.5041, 0.9993], ["Ga", 0.1717, 0.8332, 0.9987], ["Ga", 0.9988, 0.0003, 0.0017], ["Ga", 0.1678, 0.333, 0.0013], ["Ga", 0.3316, 0.6645, 0.0014], ["Ga", 0.3294, 0.1611, 0.9998], ["Ga", 0.5004, 0.5058, 0.0001], ["Ga", 0.6713, 0.8438, 0.0009], ["Ga", 0.5027, 0.0034, 0.9983], ["Ga", 0.6655, 0.3338, 0.9985], ["Ga", 0.8289, 0.67, 0.0003], ["Ga", 0.8393, 0.177, 0.0001], ["N", 0.1656, 0.6681, 0.0144], ["N", 0.3352, 0.9994, 0.0141], ["N", 0.1665, 0.1653, 0.015], ["N", 0.3342, 0.5007, 0.0153], ["N", 0.4996, 0.8359, 0.0137], ["N", 0.4972, 0.334, 0.0126], ["N", 0.6649, 0.6723, 0.015], ["N", 0.8372, 0.0078, 0.0152], ["N", 0.6672, 0.1689, 0.0137], ["N", 0.8297, 0.5017, 0.0136], ["N", 0.0029, 0.833, 0.0134], ["N", 0.0055, 0.3425, 0.0149], ["Ga", 0.166, 0.6668, 0.0578], ["Ga", 0.3337, 0.9996, 0.0576], ["Ga", 0.1669, 0.1667, 0.0582], ["Ga", 0.3336, 0.5001, 0.0583], ["Ga", 0.5, 0.8342, 0.0576], ["Ga", 0.4997, 0.3334, 0.0571], ["Ga", 0.6662, 0.6673, 0.0582], ["Ga", 0.8339, 0.0014, 0.0583], ["Ga", 0.6665, 0.1667, 0.0574], ["Ga", 0.8328, 0.4998, 0.0574], ["Ga", 0.0009, 0.8329, 0.0575], ["Ga", 0.0009, 0.3349, 0.058], ["N", 0.0, 0.5, 0.0723], ["N", 0.1667, 0.8333, 0.0723], ["N", 0.0, 0.0, 0.0723], ["N", 0.1667, 0.3333, 0.0723], ["N", 0.3333, 0.6667, 0.0723], ["N", 0.3333, 0.1667, 0.0723], ["N", 0.5, 0.5, 0.0723], ["N", 0.6667, 0.8333, 0.0723], ["N", 0.5, 0.0, 0.0723], ["N", 0.6667, 0.3333, 0.0723], ["N", 0.8333, 0.6667, 0.0723], ["N", 0.8333, 0.1667, 0.0723], ["Ga", 0.0, 0.5, 0.1159], ["Ga", 0.1667, 0.8333, 0.1159], ["Ga", 0.0, 0.0, 0.1159], ["Ga", 0.1667, 0.3333, 0.1159], ["Ga", 0.3333, 0.6667, 0.1159], ["Ga", 0.3333, 0.1667, 0.1159], ["Ga", 0.5, 0.5, 0.1159], ["Ga", 0.6667, 0.8333, 0.1159], ["Ga", 0.5, 0.0, 0.1159], ["Ga", 0.6667, 0.3333, 0.1159], ["Ga", 0.8333, 0.6667, 0.1159], ["Ga", 0.8333, 0.1667, 0.1159], ["N", 0.1667, 0.6667, 0.1302], ["N", 0.3333, 1.0, 0.1302], ["N", 0.1667, 0.1667, 0.1302], ["N", 0.3333, 0.5, 0.1302], ["N", 0.5, 0.8333, 0.1302], ["N", 0.5, 0.3333, 0.1302], ["N", 0.6667, 0.6667, 0.1302], ["N", 0.8333, 1.0, 0.1302], ["N", 0.6667, 0.1667, 0.1302], ["N", 0.8333, 0.5, 0.1302], ["N", 0.0, 0.8333, 0.1302], ["N", 1.0, 0.3333, 0.1302], ["Ga", 0.1667, 0.6667, 0.1739], ["Ga", 0.3333, 1.0, 0.1739], ["Ga", 0.1667, 0.1667, 0.1739], ["Ga", 0.3333, 0.5, 0.1739], ["Ga", 0.5, 0.8333, 0.1739], ["Ga", 0.5, 0.3333, 0.1739], ["Ga", 0.6667, 0.6667, 0.1739], ["Ga", 0.8333, 1.0, 0.1739], ["Ga", 0.6667, 0.1667, 0.1739], ["Ga", 0.8333, 0.5, 0.1739], ["Ga", 0.0, 0.8333, 0.1739], ["Ga", 1.0, 0.3333, 0.1739], ["N", 0.0, 0.5, 0.1882], ["N", 0.1667, 0.8333, 0.1882], ["N", 0.0, 0.0, 0.1882], ["N", 0.1667, 0.3333, 0.1882], ["N", 0.3333, 0.6667, 0.1882], ["N", 0.3333, 0.1667, 0.1882], ["N", 0.5, 0.5, 0.1882], ["N", 0.6667, 0.8333, 0.1882], ["N", 0.5, 0.0, 0.1882], ["N", 0.6667, 0.3333, 0.1882], ["N", 0.8333, 0.6667, 0.1882], ["N", 0.8333, 0.1667, 0.1882], ["Ga", 0.0, 0.5, 0.2319], ["Ga", 0.1667, 0.8333, 0.2319], ["Ga", 0.0, 0.0, 0.2319], ["Ga", 0.1667, 0.3333, 0.2319], ["Ga", 0.3333, 0.6667, 0.2319], ["Ga", 0.3333, 0.1667, 0.2319], ["Ga", 0.5, 0.5, 0.2319], ["Ga", 0.6667, 0.8333, 0.2319], ["Ga", 0.5, 0.0, 0.2319], ["Ga", 0.6667, 0.3333, 0.2319], ["Ga", 0.8333, 0.6667, 0.2319], ["Ga", 0.8333, 0.1667, 0.2319], ["N", 0.1667, 0.6667, 0.2462], ["N", 0.3333, 1.0, 0.2462], ["N", 0.1667, 0.1667, 0.2462], ["N", 0.3333, 0.5, 0.2462], ["N", 0.5, 0.8333, 0.2462], ["N", 0.5, 0.3333, 0.2462], ["N", 0.6667, 0.6667, 0.2462], ["N", 0.8333, 1.0, 0.2462], ["N", 0.6667, 0.1667, 0.2462], ["N", 0.8333, 0.5, 0.2462], ["N", 0.0, 0.8333, 0.2462], ["N", 1.0, 0.3333, 0.2462], ["H", 0.3333, 1.0, 0.2689], ["H", 0.1667, 0.1667, 0.2689], ["H", 0.3333, 0.5, 0.2689], ["H", 0.5, 0.8333, 0.2689], ["H", 0.6667, 0.6667, 0.2689], ["H", 0.6667, 0.1667, 0.2689], ["H", 0.8333, 0.5, 0.2689], ["H", 0.0, 0.8333, 0.2689], ["H", 1.0, 0.3333, 0.2689], ["O", 0.6579, 0.3249, 0.9572], ["O", 0.6924, 0.0846, 0.8488], ["Zr", 0.8362, 0.9673, 0.6979], ["O", 0.7682, 0.5324, 0.7357], ["Zr", 0.6976, 0.3389, 0.7488], ["O", 0.5317, 0.713, 0.7807], ["O", 0.1853, 0.3304, 0.9606], ["O", 0.2297, 0.1167, 0.7215], ["O", 0.5577, 0.0553, 0.7304], ["O", 0.9231, 0.4456, 0.8445], ["O", 0.8698, 0.2106, 0.9606], ["Zr", 0.3794, 0.0879, 0.7457], ["O", 0.2443, 0.6391, 0.7882], ["O", 0.9902, 0.2795, 0.8988], ["Zr", 0.3422, 0.8039, 0.9324], ["Zr", 0.8406, 0.2746, 0.8708], ["O", 0.9901, 0.6125, 0.7929], ["Zr", 0.1376, 0.246, 0.8678], ["O", 0.3066, 0.1498, 0.6661], ["Zr", 0.581, 0.662, 0.8215], ["O", 0.6817, 0.0271, 0.7869], ["O", 0.2135, 0.4603, 0.8469], ["Y", 0.7068, 0.6853, 0.7501], ["O", 0.1701, 0.8815, 0.8149], ["O", 0.2673, 0.2183, 0.8422], ["O", 0.3315, 0.6638, 0.6675], ["Y", 0.833, 0.5144, 0.6892], ["O", 0.9042, 0.8544, 0.7205], ["O", 0.9939, 0.9879, 0.96], ["Y", 0.3515, 0.3208, 0.9343], ["O", 0.6675, 0.8564, 0.7274], ["Y", 0.8429, 0.0385, 0.818], ["Zr", 0.5979, 0.9191, 0.882], ["Y", 0.0277, 0.3351, 0.6984], ["O", 0.9744, 0.2374, 0.8402], ["O", 0.197, 0.8421, 0.9557], ["Zr", 0.1535, 0.05, 0.8165], ["O", 0.4868, 0.2684, 0.904], ["Zr", 0.5894, 0.1776, 0.9262], ["Zr", 0.3466, 0.5909, 0.8762], ["O", 0.499, 0.5232, 0.9581], ["Zr", 0.609, 0.4283, 0.8738], ["O", 0.8084, 0.3149, 0.7164], ["O", 0.2209, 0.6391, 0.9031], ["Y", 0.8838, 0.0768, 0.9309], ["O", 0.498, 0.0034, 0.9565], ["O", 0.997, 0.0391, 0.7881], ["Zr", 0.6326, 0.1578, 0.6896], ["Y", 0.1006, 0.9288, 0.6943], ["Y", 0.8748, 0.8094, 0.8727], ["O", 0.7961, 0.6703, 0.9599], ["O", 0.506, 0.5522, 0.7291], ["Y", 0.5852, 0.1384, 0.8095], ["O", 0.6923, 0.5961, 0.9052], ["O", 0.9889, 0.0057, 0.6671], ["O", 0.4844, 0.4846, 0.6678], ["Zr", 0.1265, 0.9711, 0.9343], ["O", 0.0077, 0.0187, 0.8505], ["O", 0.9944, 0.5215, 0.958], ["Zr", 0.811, 0.5062, 0.8163], ["O", 0.7818, 0.3318, 0.7891], ["O", 0.4815, 0.7613, 0.8506], ["O", 0.697, 0.8707, 0.9601], ["O", 0.311, 0.6518, 0.9606], ["Zr", 0.2231, 0.7026, 0.6992], ["O", 0.6338, 0.3242, 0.8394], ["Zr", 0.6399, 0.6995, 0.9359], ["O", 0.6833, 0.8428, 0.6666], ["O", 0.1998, 0.8444, 0.7331], ["O", 0.0163, 0.5082, 0.6698], ["O", 0.5146, 0.2514, 0.7158], ["Y", 0.1178, 0.447, 0.9344], ["O", 0.255, 0.1219, 0.7766], ["O", 0.9563, 0.1373, 0.7251], ["O", 0.7162, 0.1126, 0.9063], ["Y", 0.3119, 0.536, 0.7531], ["O", 0.3036, 0.1311, 0.9584], ["Y", 0.0733, 0.4452, 0.8108], ["O", 0.859, 0.6894, 0.6669], ["O", 0.5012, 0.0001, 0.6662], ["O", 0.2303, 0.3482, 0.7238], ["O", 0.3991, 0.9437, 0.778], ["O", 0.1734, 0.8129, 0.6683], ["Zr", 0.346, 0.3108, 0.6924], ["O", 0.76, 0.8879, 0.8997], ["O", 0.5216, 0.2281, 0.7741], ["O", 0.5001, 0.5241, 0.8567], ["Zr", 0.5452, 0.8944, 0.7571], ["O", 0.6757, 0.3312, 0.6649], ["O", 0.4478, 0.9548, 0.8991], ["Zr", 0.1814, 0.7722, 0.7798], ["O", 0.7596, 0.3736, 0.8981], ["O", 0.1486, 0.3423, 0.7788], ["Y", 0.5133, 0.6825, 0.6918], ["O", 0.4925, 0.7377, 0.9114], ["O", 0.2787, 0.4098, 0.9003], ["Y", 0.8638, 0.5691, 0.9289], ["O", 0.1279, 0.5343, 0.7247], ["O", 0.7439, 0.8277, 0.8353], ["O", 0.1346, 0.1226, 0.9073], ["O", 0.1846, 0.326, 0.6679], ["O", 0.6892, 0.5885, 0.7961], ["O", 0.7905, 0.6001, 0.853], ["Zr", 0.1184, 0.1763, 0.7537], ["O", 0.0008, 0.7972, 0.9097], ["O", 0.816, 0.1511, 0.6713], ["O", 0.3911, 0.7408, 0.726]]}, "definitions": "The barrier for holes is the channel's valence edge less the insulator's, and that for electrons is the insulator's conduction edge less the channel's. By our own rule, the glass's valence edge passes over one filled level for every 20 anions, which in oxides usually puts it 0.2 to 0.7 eV under the highest, and with nitrogen can put it further. Its conduction edge passes over up to as many empty levels that are spread over fewer than ten atoms.", "notes_on_the_results": {"known_limit": "Against 12 measured cases on GaN and SiC, ten of this method's conduction edges were within about 0.8 eV, as often high as low. MgO's was about 3 eV too low, and that of an oxide of Al and Ti 1.5 eV too high. So a change in the barrier for electrons between insulators was no better than predicting none. "}, "run_times": ["r²SCAN and HSE06 on the channel's crystal (4 atoms): 11 s on 16 vCPUs (Intel Xeon).", "melt, quench and vibrations of the glass with PET-MAD, 6 runs (98 atoms): 1,517 to 1,562 s each on 4 vCPUs (AMD EPYC).", "r²SCAN relaxation of the glass in the DFT code, 6 runs (98 atoms): 111 to 409 s each on 16 vCPUs (AMD EPYC).", "levels of the glass in the DFT code, once with HSE06 and twice with dielectric-dependent PBE0, 6 runs (98 atoms): 197 to 481 s each on 16 vCPUs (AMD EPYC, Intel Xeon).", "melt and quench of the insulator on the channel with PET-MAD, 10 runs (275 atoms): 709 to 1,829 s each on 16 vCPUs (AMD EPYC, Intel Xeon).", "r²SCAN relaxation of the stack in the DFT code, 10 runs (365 atoms): 313 to 678 s each on 16 vCPUs (AMD EPYC, Intel Xeon)."]}